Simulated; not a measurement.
{"formula": "Mg4Ag2Zn", "space_group": "R-3m", "property": "Bader charges", "method": {"name": "r²SCAN, with Bader's analysis of the density", "program": "our DFT code", "known_error": "In our tests on over 100 crystals, our DFT code's and VASP's mean charges of an element differed by 0.01 e in the median, and by about 0.3 e at most, in perchlorates, where our DFT code's match a calculation with all the electrons."}, "notes": ["Sites are numbered by element in the order of the structure's list, and are given only where an element's atoms differ by 0.05 e or more.", "A Bader charge is not an oxidation state: in a salt it's usually smaller, and in an alloy it also counts how the atoms share the space.", "Our own script averages the atoms' charges, and gives any maximum of the density on a bond between two like atoms of a non-metal or metalloid to those atoms.", "Electrons between the atoms, as in an electride, count as an atom's unless the density has a maximum there."], "values": {"mean_charges_e": {"Mg": 1.48, "Ag": -2.35, "Zn": -1.21}, "charges_of_unlike_sites_e": {"Mg1": 1.44, "Mg2": 1.51}, "mean_basin_volumes_Å3": {"Mg": 7.6, "Ag": 40.5, "Zn": 25.7}}, "structure": {"cell": {"a": 4.619, "c": 22.3}, "sites": [["Mg", "6c", 0, 0, 0.1283], ["Mg", "6c", 0, 0, 0.38], ["Ag", "6c", 0, 0, 0.2538], ["Zn", "3a", 0, 0, 0]], "relaxed_in": "r²SCAN", "starting_structure": "a calculated one from the Alexandria database"}, "ground_state": {"method": "r²SCAN", "program": "our DFT code", "energy_above_hull_meV_per_atom": 65, "magnetic_order": "none"}, "run_times": {"this_property": ["Our DFT code, r²SCAN single point with Bader charges (7 atoms, 864 k-points): 21 s on 4 vCPUs (Intel Xeon)."]}}